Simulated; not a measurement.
{"title": "La dissolved in HfB₂", "series": ["Guests in HfB₂, on the Hf site", "La in conducting borides, oxides and phosphides, on a metal's site"], "method": "Plane-wave PAW DFT in our DFT code, in a neutral periodic cell of the ideal crystal, of fixed size, at 0 K, with no zero-point energy or spin–orbit coupling. The learned potential PET-OMat-S 1.0 proposed starting structures, and gives none of the values. r²SCAN relaxed them with quicker settings: a 2×2×2 k-mesh, a smearing of 0.2 eV, coarser grids, larger cores for a host's late metals, and plane waves that fade out around 390 eV. r²SCAN's energies are single points at those structures, on a 5×5×5 mesh (interpolated from a coarser one) with that cutoff at 390 eV and a search for lower electronic and magnetic states, and are extrapolated from a smearing of 0.1 eV to none. PBEsol, RPBE and optB86b-vdW gave single points on the coarse mesh, with spin only where r²SCAN has moments and with those structures stretched to each one's own lattice, and take r²SCAN's correction for the mesh.", "definitions": "A solution energy is that of putting one guest atom in the crystal, and is positive where that costs energy. The guest comes from double hexagonal close-packed La. A removed host atom goes to a reservoir at either of two limits. Each is where the host meets that pure element (hexagonal close-packed Hf; α-rhombohedral B) or, if that comes first, where the other element's vacancies cost nothing. Each method has its own limits, which are named as in r²SCAN. These are outer bounds, which ignore antisites, the host's other compounds and any that the guest would form. A relaxation volume is by how much the defect would swell the crystal at a fixed shape (which the bulk modulus also assumes), from the cell's pressure. The strain energy is roughly what that swelling would take off the solution energy, and hasn't been taken off. A route's highest saddle includes the making of any vacancy, and so is its activation energy in equilibrium, along its easiest direction. Routes and sites that aren't listed aren't compared, and may be lower.", "known_errors": "These solution energies haven't been checked against measurements. In compounds, activation energies were on average 51% off the measured ones, and 9 of 10 were too high. That misses our mark for the values. In tests, a final mesh 1.6 times as dense moved 9 solution energies by 0.03 eV on average (0.9% of their size, and 0.06 eV at most). Cells of twice the size moved 15 solution energies by 0.05 eV on average (1.4% of their size, and 0.19 eV at most). VASP in our DFT code's place moved 9 solution energies by 0.01 eV on average (0.3% of their size, and 0.03 eV at most).", "doubts": ["Some of these results are doubtful; see the notes after them."], "host": {"name": "HfB₂", "structure": "AlB₂ type", "space_group": "P6/mmm (191)", "r²SCAN lattice constants, Å": [3.137, 3.137, 3.479], "r²SCAN bulk modulus, GPa": 258, "supercell": "192 sites, at least 12.55 Å from their images", "formation energy, eV per atom": {"r²SCAN": -1.07, "PBEsol": -1.08, "RPBE": -0.98, "optB86b-vdW": -1.04}, "r²SCAN mean Bader charges, e": {"Hf": 1.7, "B": -0.85}, "r²SCAN chemical potentials, in eV from the pure elements'": {"Hf-rich": {"Hf": 0.0, "B": -1.6}, "B-rich": {"Hf": -3.21, "B": 0.0}}}, "sites": {"on the Hf site": {"solution energy, eV": {"against pure Hf": {"r²SCAN": 4.8, "PBEsol": 4.62, "RPBE": 4.28, "optB86b-vdW": 4.41}, "Hf-rich": {"r²SCAN": 4.8, "PBEsol": 4.62, "RPBE": 4.28, "optB86b-vdW": 4.41}, "B-rich": {"r²SCAN": 1.59, "PBEsol": 1.39, "RPBE": 1.34, "optB86b-vdW": 1.29}}, "agreement": "r²SCAN, PBEsol, RPBE and optB86b-vdW put its value against pure Hf from 4.28 to 4.80 eV, a spread of 11% of r²SCAN's value.", "in r²SCAN": {"guest's nearest atoms' distances, Å": {"B": [2.6, 2.6, 2.6, 2.6, 2.6, 2.6, 2.6, 2.6, 2.6, 2.6, 2.6, 2.6], "Hf": [3.15, 3.15, 3.15, 3.15, 3.15, 3.15]}, "guest's Bader charge, e": 1.16, "guest's Bader volume, Å³": 15.6, "guest's moment, μB": 0.0, "relaxation volume, Å³": 12.9, "those distances in the perfect crystal, Å": {"B": [2.51, 2.51, 2.51, 2.51, 2.51, 2.51, 2.51, 2.51, 2.51, 2.51, 2.51, 2.51], "Hf": [3.14, 3.14, 3.14, 3.14, 3.14, 3.14]}, "guest's distance from the site, Å": 0.0, "largest move of a host atom, Å": 0.1, "strain energy of the fixed cell, eV": 0.07, "atoms around the guest (x y z from it, Å)": "B -1.60 -0.93 1.82; B -1.60 -0.93 -1.82; B 0.00 1.85 1.83; B -1.60 0.93 1.82; B 0.00 1.85 -1.83; B -1.60 0.93 -1.83; B 1.60 0.93 -1.82; B 1.60 -0.93 1.82; B 0.00 -1.85 1.82; B 1.60 0.93 1.82; B 0.00 -1.85 -1.82; B 1.60 -0.93 -1.82; Hf -1.57 2.73 0.00; Hf 1.58 -2.73 0.00; Hf 1.58 2.73 0.00; Hf -3.15 0.00 0.00; Hf 3.15 0.00 0.00; Hf -1.58 -2.73 0.00"}}}, "compared": {"Hf-rich": {"each route's highest saddle over the guest on its lowest site, eV": {"by Hf vacancies": {"r²SCAN": 10.96, "PBEsol": 11.55, "RPBE": 10.41, "optB86b-vdW": 10.99}}}, "B-rich": {"each route's highest saddle over the guest on its lowest site, eV": {"by Hf vacancies": {"r²SCAN": 7.75, "PBEsol": 8.31, "RPBE": 7.48, "optB86b-vdW": 7.87}}}}, "notes_on_the_results": {"doubts": ["The route by Hf vacancies has doubts, which its own record lists."]}, "run_times": ["r²SCAN relaxation of the perfect supercell, in our DFT code (192 atoms): 156 s on 16 vCPUs (AMD EPYC).", "r²SCAN single points at the full cutoff, on the fine mesh with a search for lower electronic states, and on the coarse mesh, in our DFT code (192 atoms): 618 s on 32 vCPUs (AMD EPYC).", "single points in PBEsol, RPBE, optB86b-vdW, in our DFT code (192 atoms): 311 s on 8 vCPUs (AMD EPYC).", "relaxations of a reference crystal or molecule in each functional, in our DFT code, 8 runs (2 to 36 atoms): 8 to 49 s each on 8 vCPUs (AMD EPYC).", "a search for single sites' forms with the learned potential PET-OMat-S 1.0, which only proposes structures (192 atoms): 116 s on 4 vCPUs (AMD EPYC).", "r²SCAN relaxations of one site, in our DFT code (192 atoms): 224 s on 8 vCPUs (AMD EPYC 9755).", "r²SCAN single points at the full cutoff, on the fine mesh with a search for lower electronic states, and on the coarse mesh, in our DFT code (192 atoms): 46 s on one H100.", "single points in PBEsol, RPBE, optB86b-vdW, in our DFT code (192 atoms): 12 s on one H100."]}